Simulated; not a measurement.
{"formula": "FeNi3Al", "space_group": "C2/m", "property": "magnetocrystalline anisotropy and orbital moments", "method": {"name": "r²SCAN with spin–orbit coupling, in the projected form, by second variation, summed by tetrahedra", "program": "dft", "known_error": "On 20 ferromagnetic metals in our tests, given their measured structures and orders, it had the measured easy direction for 16 and the anisotropy constant within a factor of two for 10, but another order can reverse its sign. r²SCAN has no unique form for spins that can tilt. On 60 random magnets with small cells, in the DFT code but with smearing, older PAW data and coarser k-meshes, the spin–orbit part in its multicollinear form, which we trust less, differed from the projected form's by a median of 21%, and had the other sign for 6. In the projected form, second variation came within 10% of self-consistent runs for 56 of the 58 of those that had both."}, "notes": ["The anisotropy field is 2K/M, the magnetic hardness is √(K/μ₀M²), and the bound on the energy product is for a coercivity as large as that field.", "The anisotropy is for 0 K, and includes the dipolar energy. We haven't tested the orbital moments against measurements.", "An element's sites are numbered as they come in the structure.", "The remaining notes are on the crystal's structure and ground state.", "r²SCAN puts the magnetic metals Cr, Fe and Co too low in energy beside many of their compounds, so one that has been made can seem unstable, most of all where that element is among its competing phases.", "r²SCAN can give a metal moments that are too large, or that the real one lacks, and can choose the wrong order."], "caution": "Some of these results are doubtful; see the notes after them.", "values": {"anisotropy_constant_MJ_per_m3": 0.26, "anisotropy_energy_meV_per_magnetic_atom": 0.03, "easy_axis": "[0.12 0 1]", "hard_axis": "b", "direction_is_clear_of_the_k_point_error": true, "anisotropy_field_T": 0.82, "magnetic_hardness_parameter": 0.72, "bound_on_the_energy_product_kJ_per_m3": 126, "spin_magnetisation_T": 0.8, "orbital_moments_μB": {"spins along [0.12 0 1]": {"Fe": 0.053, "Ni1": 0.014, "Ni2": 0.041, "Ni3": 0.043}, "spins along [4 0 −1]": {"Fe": 0.05, "Ni1": 0.009, "Ni2": 0.028, "Ni3": 0.042}}}, "structure": {"cell": {"a": 13.257, "b": 3.411, "c": 5.116, "beta": 103}, "sites": [["Fe", "4i", 0.1999, 0, 0.3352], ["Ni", "4i", 0.0005, 0, 0.2479], ["Ni", "4i", 0.2028, 0, 0.8514], ["Ni", "4i", 0.4016, 0, 0.9443], ["Al", "4i", 0.3991, 0, 0.4364]], "relaxed_in": "r²SCAN", "starting_structure": "a calculated one from the Alexandria database"}, "ground_state": {"method": "r²SCAN", "program": "dft", "energy_above_hull_meV_per_atom": 112, "magnetic_order": "ferromagnetic"}, "notes_on_the_results": {"notes": ["Spin–orbit coupling is added to the collinear state by second variation. In r²SCAN the spin moments within atomic spheres are Fe 2.84, Ni1 0.20, Ni2 0.51, Ni3 0.60, Al −0.05 μB. The magnetic atoms are taken to be those of Fe, Ni2 and Ni3.", "The easiest direction is [0.12 0 1]. Spins along [4 0 −1] cost 0.0305 meV per magnetic atom more, and along b, the hardest, 0.0579. The barrier between the first two is K = 0.260 MJ/m³, to within about 0.042 from the k-points and how they are summed.", "In meV per magnetic atom, the energy along [4 0 −1] less that along [0.12 0 1] is made of +0.0050 from spin–orbit coupling in second variation with smearing, +0.0098 from removing the smearing and +0.0157 from the dipolar fields between the atoms (without a sample's shape). Half the change in each element's spin–orbit energy is Fe −0.0223, Ni +0.0275, Al −0.0006. That splits what two elements cause together equally between them, and would add up to the first part if second order were exact. The shares leave out what removing the smearing adds, so they are at best a rough guide to which element causes the anisotropy.", "Orbital moments are means over a site's atoms, projected on orthogonalised (Löwdin) atomic orbitals, in second variation, and positive where parallel to the atom's spin.", "The elements' parts nearly cancel, so second variation may be far off a self-consistent result.", "The dipolar part is summed over the spin density of the run without spin–orbit coupling. It leaves out each atom's field on itself, taking an atom to be all the points that lie nearest to it. With touching spheres as the atoms, it would be +0.0154 meV per magnetic atom, in place of +0.0157.", "In its projected form, r²SCAN sees the spin density only along the direction that is being tested, so a tilt of the spins away from that direction has no exchange field.", "The finest k-mesh has 3,072 points. The directions' energies are summed on it by tetrahedra, which have no smearing but converge more slowly with the k-mesh. The density, the spin and orbital moments and the elements' shares have a Gaussian smearing of 0.1 eV. The PAW data and the cutoff, of 561 eV, are the defaults of the DFT code."]}, "run_times": {"this_property": ["r²SCAN single point (10 atoms, 384 k-points, spin-polarised): 26 s on 8 vCPUs (Intel Xeon).", "NumPy and SciPy, dipolar sum over the spin density: 4 s on 8 vCPUs (Intel Xeon).", "r²SCAN single point with force-theorem magnetic anisotropy, continued from the converged state (10 atoms, 384 k-points, 3,072-point k-mesh for the non-self-consistent bands, spin-polarised): 4.9 min on 8 vCPUs (Intel Xeon).", "Together these used 43 vCPU-minutes."]}}